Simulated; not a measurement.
{"formula": "Sr2AgSb", "space_group": "Fm-3m", "property": "relaxed structure and formation energy", "method": {"name": "r²SCAN+rVV10", "program": "dft"}, "notes": ["A learned potential took the relaxation's first steps, and DFT finished it. No distortion of lower symmetry was looked for, except any that an order of spins or orbitals brings, so the crystal may be unstable against one.", "The values with spin–orbit coupling rest on a further run, with no atom moved. All the others leave it out.", "The hull is built from a list of measured and predicted phases of these elements, in the same method. Most of those were relaxed by a learned potential and then loosely by DFT, which in a few left the potential's cell as it was.", "In our tests the cohesive energies of 22 transition metals missed by 0.4 eV per atom on average, and a compound carries its elements' errors in proportion.", "The formation energy is relative to fcc Sr (ferromagnetic in r²SCAN+rVV10, unlike the real metal; the moments lower that metal by about 8 meV per Sr atom), fcc Ag and rhombohedral Sb.", "Our list of phases has no other structure of this formula, so none was compared."], "caution": "Some of these results are doubtful; see the notes after them.", "values": {"formation_energy_eV_per_atom": -0.802, "energy_above_hull_meV_per_atom": 85, "cohesive_energy_eV_per_atom": 3.26, "band_gap_eV": 0.26, "gap_is_direct": false, "least_direct_gap_eV": 0.48, "density_g_per_cm3": 5.49, "volume_Å3_per_atom": 30.63, "magnetic_order": "none", "formation_energy_with_spin_orbit_eV_per_atom": -0.801, "band_gap_with_spin_orbit_eV": 0.25, "least_direct_gap_with_spin_orbit_eV": 0.43, "dimensions_of_bonding": 3, "is_polar": false, "nearest_neighbours_Å": {"Sr–Ag": 3.41, "Sr–Sb": 3.41}, "neighbours": {"Sr": "4 Sb at 3.41 Å, 4 Ag at 3.41 Å and 6 Sr at 3.94 Å", "Ag": "8 Sr at 3.41 Å [cube]", "Sb": "8 Sr at 3.41 Å [cube]"}, "shortest_distances_of_other_pairs_Å": {"Ag–Sb": 3.94}, "lowest_mixture_of_other_formulas": [{"formula": "Sr5Sb3", "space_group": "P6_3/mcm", "share_of_atoms": 0.667, "formation_energy_eV_per_atom": -1.224, "structure_is_from": "the Materials Project"}, {"formula": "SrAg5", "space_group": "P6/mmm", "share_of_atoms": 0.167, "formation_energy_eV_per_atom": -0.161, "structure_is_from": "the Materials Project"}, {"formula": "SrAg2", "space_group": "Imma", "share_of_atoms": 0.167, "formation_energy_eV_per_atom": -0.263, "structure_is_from": "the Materials Project"}], "energy_above_that_mixture_meV_per_atom": 85}, "structure": {"cell": {"a": 7.884}, "sites": [["Sr", "8c", 0.25, 0.25, 0.25], ["Ag", "4a", 0, 0, 0], ["Sb", "4b", 0.5, 0.5, 0.5]], "relaxed_in": "r²SCAN+rVV10", "before_relaxation": {"source": "a calculated one from the Alexandria database", "space_group": "Fm-3m", "cell": {"a": 7.978}, "sites": [["Sr", "8c", 0.25, 0.25, 0.25], ["Ag", "4a", 0, 0, 0], ["Sb", "4b", 0.5, 0.5, 0.5]]}}, "notes_on_the_results": {"notes": ["With a gap as narrow as this crystal's, r²SCAN+rVV10 can put the wrong valley lowest, as it does in Ge.", "The relaxed crystal is itself among the listed phases, one built by analogy with a form of Sr₂AuSb.", "No moments survive from a start with parallel spins.", "The band gap is indirect, from L to a point near k = (0.39, 0.01, 0). The least direct gap lies at L. Here k is in the reciprocal axes of the conventional cell.", "In r²SCAN+rVV10, a gap as narrow as this crystal's is often half the real one, or less."], "on_the_method": {"known_error": "On compounds with a large volume per atom in our tests, it missed measured formation enthalpies by 0.06 eV per atom and volumes by 1.7% on average. Its competing phases and elements may have used any of our builds. Put on one zero, their energies agreed within 0.13 meV per atom in nine of ten, but about one magnetic run in fifty ended in another state."}}, "run_times": {"relaxation_and_ground_state": ["The learned potential PET-MAD, first guess at the structure, which DFT may not use (4 atoms): 15 s on 4 vCPUs (Intel Xeon).", "r²SCAN+rVV10 single point, 6 runs (4 atoms): from 3 s (5×5×5 k-mesh, light settings) to 5 s (7×7×7 k-mesh) on 4 vCPUs (AMD EPYC), summing to 24 s.", "r²SCAN+rVV10 relaxation (4 atoms, 5×5×5 k-mesh, 4 steps): 6 s on 4 vCPUs (AMD EPYC).", "r²SCAN+rVV10 single point with band energies, 4 runs (4 atoms, 6×6×6 k-mesh): from 5 s (bands at 47 k-points) to 7 s (bands at 38 k-points) on 4 vCPUs (AMD EPYC), summing to 23 s.", "r²SCAN+rVV10+SOC single point with band energies (4 atoms, 5×5×5 k-mesh, bands at 9 k-points): 6 s on 4 vCPUs (AMD EPYC).", "Together these used 4.9 vCPU-minutes."]}}